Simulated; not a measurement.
{"formula": "ReBe22", "space_group": "Fd-3m", "property": "Raman spectrum", "method": {"name": "harmonic modes at Γ, from force constants by perturbation theory in r²SCAN", "program": "The DFT code, with our own scripts for the modes and their symmetries", "known_error": "In our tests on 8 metals, half of 23 measured Raman lines were met within 2.1%, but three were 13 to 15% off."}, "notes": ["The lines' areas aren't calculated.", "The k-points can move a metal's low modes far: in our tests a denser mesh raised one by half in one metal, and made a large imaginary one real in another.", "The values leave out spin–orbit coupling."], "caution": "Some of these results are doubtful; see the notes after them.", "values": {"lines_allowed_by_symmetry": 16, "strongest_line_cm-1": null, "strongest_line_percent_of_area": null, "strongest_line_efficiency_1e-9_per_cm_per_sr": null, "total_efficiency_1e-9_per_cm_per_sr": null, "lines": [{"frequency_cm-1": 159, "symmetry": "T2g", "kinetic_energy_and_motion": "Re 98%"}, {"frequency_cm-1": 337, "symmetry": "T2g", "kinetic_energy_and_motion": "Be 99%"}, {"frequency_cm-1": 379, "symmetry": "Eg", "kinetic_energy_and_motion": "Be 100%"}, {"frequency_cm-1": 401, "symmetry": "T2g", "kinetic_energy_and_motion": "Be 100%"}, {"frequency_cm-1": 453, "symmetry": "Eg", "kinetic_energy_and_motion": "Be 100%"}, {"frequency_cm-1": 463, "symmetry": "T2g", "kinetic_energy_and_motion": "Be 100%"}, {"frequency_cm-1": 519, "symmetry": "T2g", "kinetic_energy_and_motion": "Be 100%"}, {"frequency_cm-1": 565, "symmetry": "Eg", "kinetic_energy_and_motion": "Be 100%"}, {"frequency_cm-1": 584, "symmetry": "A1g", "kinetic_energy_and_motion": "Be 100%"}, {"frequency_cm-1": 607, "symmetry": "T2g", "kinetic_energy_and_motion": "Be 100%"}, {"frequency_cm-1": 629, "symmetry": "Eg", "kinetic_energy_and_motion": "Be 100%"}, {"frequency_cm-1": 629, "symmetry": "T2g", "kinetic_energy_and_motion": "Be 100%"}, {"frequency_cm-1": 646, "symmetry": "T2g", "kinetic_energy_and_motion": "Be 100%"}, {"frequency_cm-1": 670, "symmetry": "A1g", "kinetic_energy_and_motion": "Be 100%"}, {"frequency_cm-1": 715, "symmetry": "A1g", "kinetic_energy_and_motion": "Be 100%"}, {"frequency_cm-1": 726, "symmetry": "T2g", "kinetic_energy_and_motion": "Be 100%"}], "optical_modes_by_where_symmetry_allows_them": {"Raman": "3A1g + 4Eg + 9T2g", "infrared": "12T1u", "neither Raman nor infrared": "A1u + A2g + 5A2u + 6Eu + 6T1g + 8T2u"}}, "structure": {"origin_choice": 2, "cell": {"a": 11.484}, "sites": [["Re", "8a", 0.125, 0.125, 0.125], ["Be", "16c", 0, 0, 0], ["Be", "16d", 0.5, 0.5, 0.5], ["Be", "48f", 0.4898, 0.125, 0.125], ["Be", "96g", 0.0595, 0.0595, 0.3243]], "relaxed_in": "r²SCAN", "starting_structure": "a calculated one from the Materials Project"}, "ground_state": {"method": "r²SCAN", "program": "dft", "energy_above_hull_meV_per_atom": 0, "magnetic_order": "none"}, "notes_on_the_results": {"notes": ["In r²SCAN the crystal has no gap, so any laser would be in resonance.", "A separate calculation of its harmonic spectrum, by frozen waves, found no imaginary mode at its own wavevectors."]}, "run_times": {"this_property": ["r²SCAN DFPT Γ-point phonons with their ground state (46 atoms, 6×6×6 k-mesh): 8.0 min on 16 vCPUs (AMD EPYC)."]}}